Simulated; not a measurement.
{"formula": "CuPtSnS4", "space_group": "Imma", "property": "optical response and colour of a metal", "method": {"name": "r²SCAN", "program": "dft", "known_error": "In our tests on 21 metals, its reflectance near 633 nm missed the measured one by 4 percentage points in the median, but by 19 to 28 in copper, TiN and AuAl₂, and in an earlier test by 38 in VN."}, "notes": ["The spectrum is that of independent particles, without local fields or spin–orbit coupling. The free electrons' damping isn't calculated, but taken as 0.1 eV. The transitions between bands are smeared by 0.1 eV, and their lifetimes, which would smooth peaks and dips, are left out.", "A reflectance is a flat surface's at normal incidence, and the colour is that of its mirror reflection in daylight. They and ε are means over polarisations. The film is free-standing and has that mean ε, and the sunlight is AM1.5G. The sphere is far smaller than the wavelength, and a value for a range is a mean over photon energy.", "The lowest plasmon is taken as the first energy at which ε₁ rises through zero with an ε₂ under 2, or under 5 if that zero is sharp. The strongest peak of energy loss can lie far higher."], "values": {"unscreened_plasma_energy_of_free_electrons_eV": 2.91, "least_unscreened_plasma_energy_over_polarisations_eV": 2.48, "polarisation_of_plasmon_and_onset": "along a", "lowest_plasmon_eV": 1.18, "interband_onset_eV": null, "width_of_clear_window_above_plasmon_eV": 0.0, "reflectance_percent": {"450 nm": 32, "550 nm": 37, "633 nm": 35, "650 nm": 34}, "permittivity_at_633_nm": {"ε1": 10, "ε2": 7.9}, "interband_ε2": {"0.5 eV": 18, "0.75 eV": 14, "1 eV": 3.8, "1.25 eV": 1.6, "1.5 eV": 3.3, "2 eV": 8.4, "3 eV": 7.0, "5 eV": 9.1}, "colour_CIELAB": {"L*": 67, "a*": -2, "b*": 5, "C*": 5}, "sunlight_absorbed_by_an_opaque_piece_percent": 64, "daylight_through_a_10_nm_film_percent": 40, "width_of_hyperbolic_range_eV": 0.0, "absorption_of_a_small_sphere_in_water_um2_per_um3": {"400 to 700 nm": 13, "700 to 1350 nm": 8.4}, "mean_interband_ε2_from_800_to_2500_nm": 7.2}, "structure": {"cell": {"a": 7.292, "b": 7.324, "c": 10.054}, "sites": [["Cu", "4e", 0, 0.25, 0.6174], ["Pt", "4a", 0, 0, 0], ["Sn", "4c", 0.25, 0.25, 0.25], ["S", "8h", 0, 0.0012, 0.2397], ["S", "8i", 0.2288, 0.25, 0.9983]], "relaxed_in": "r²SCAN", "starting_structure": "a calculated one from the Alexandria database"}, "ground_state": {"method": "r²SCAN", "program": "dft", "energy_above_hull_meV_per_atom": 64, "magnetic_order": "none"}, "notes_on_the_results": {"notes": ["The free electrons' plasma energy is 2.91 eV (3.4 along a, 2.8 along b and 2.5 along c). The plasmon is given for light polarised along a, where the crystal conducts best. With the transitions between bands, the lowest plasmon lies at 1.18 eV, where that polarisation's ε₁ rises through zero and ε₂, with the free electrons' part, is 2.6. With such a loss a zero counts only if its width is under a fifth of its energy, and this one's width is 0.22 eV, which depends on the assumed damping. By axis, the lowest plasmons are: 1.18 eV along a, 1.05 eV along b and none under 8 eV (a zero at 0.48 eV is too damped) along c.", "Up to 8 eV, the mean ε₂ of the transitions between bands has local peaks of 10 at 2.2 eV and 9.3 at 4.8 eV. For light polarised along a, the ε₂ of the transitions between bands is already over 1 at 0.3 eV, the lowest energy that is looked at, so no onset is given. It is over 1 at the plasmon, so no clear window, in which it would stay under 1, opens there.", "Between 0.5 and 5 eV, a small sphere of it in water absorbs with its most prominent peak at 1.05 eV, where its cross-section for each volume is 24 μm² per μm³ and ε is −3.7 + 3.3i for the polarisation that absorbs most. By 5 eV that cross-section has risen further, to 38. The sphere's plasmon needs ε₁ near −3.5 and a small ε₂.", "From 7.24 eV to 7.93 eV, ε₁ is negative for one polarisation and positive for another, and that is the widest of several such stretches. But to count as hyperbolic it has to be larger in size than ε₂ in both, and no such range is 0.05 eV wide. Within that stretch it comes nearest at 7.44 eV, where ε is 0.66 + 5.7i along a, −0.59 + 6.5i along b and 1.0 + 7.6i along c."]}, "run_times": {"this_property": ["r²SCAN single point with independent-particle optics (14 atoms, 6×6×6 k-mesh, 164 bands, k·p interpolation between the k-points): 2.2 min on 4 vCPUs (AMD EPYC)."]}}